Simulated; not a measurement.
{"formula": "NbPt12Sn3", "space_group": "P4/mmm", "property": "optical response and colour of a metal", "method": {"name": "r²SCAN", "program": "dft", "known_error": "In our tests on 21 metals, its reflectance near 633 nm missed the measured one by 4 percentage points in the median, but by 19 to 28 in copper, TiN and AuAl₂, and in an earlier test by 38 in VN."}, "notes": ["The spectrum is that of independent particles, without local fields or spin–orbit coupling. The free electrons' damping isn't calculated, but taken as 0.1 eV. The transitions between bands are smeared by 0.1 eV, and their lifetimes, which would smooth peaks and dips, are left out.", "A reflectance is a flat surface's at normal incidence, and the colour is that of its mirror reflection in daylight. They and ε are means over polarisations. The film is free-standing and has that mean ε, and the sunlight is AM1.5G. The sphere is far smaller than the wavelength, and a value for a range is a mean over photon energy.", "The lowest plasmon is taken as the first energy at which ε₁ rises through zero with an ε₂ under 2, or under 5 if that zero is sharp. The strongest peak of energy loss can lie far higher. Over 8 eV ε₁ often grazes zero, so the plasmon can be many eV wide, and another zero could have counted. Its energy hasn't been tested against measurement."], "values": {"unscreened_plasma_energy_of_free_electrons_eV": 2.19, "least_unscreened_plasma_energy_over_polarisations_eV": 1.69, "polarisation_of_plasmon_and_onset": "across c", "lowest_plasmon_eV": 22.78, "interband_onset_eV": null, "reflectance_percent": {"450 nm": 58, "550 nm": 60, "633 nm": 59, "650 nm": 59}, "permittivity_at_633_nm": {"ε1": 15, "ε2": 36}, "interband_ε2": {"0.5 eV": 26, "0.75 eV": 21, "1 eV": 27, "1.25 eV": 28, "1.5 eV": 29, "2 eV": 37, "3 eV": 22, "5 eV": 8.5}, "colour_CIELAB": {"L*": 82, "a*": -1, "b*": 1, "C*": 2}, "sunlight_absorbed_by_an_opaque_piece_percent": 43, "daylight_through_a_10_nm_film_percent": 11, "width_of_hyperbolic_range_eV": 0.0, "absorption_of_a_small_sphere_in_water_um2_per_um3": {"400 to 700 nm": 8.7, "700 to 1350 nm": 2.4}, "mean_interband_ε2_from_800_to_2500_nm": 26}, "structure": {"cell": {"a": 4.006, "c": 16.13}, "sites": [["Nb", "1a", 0, 0, 0], ["Pt", "1c", 0.5, 0.5, 0], ["Pt", "1d", 0.5, 0.5, 0.5], ["Pt", "2h", 0.5, 0.5, 0.2458], ["Pt", "4i", 0, 0.5, 0.1184], ["Pt", "4i", 0, 0.5, 0.374], ["Sn", "1b", 0, 0, 0.5], ["Sn", "2g", 0, 0, 0.2518]], "relaxed_in": "r²SCAN", "starting_structure": "a calculated one from the Alexandria database"}, "ground_state": {"method": "r²SCAN", "program": "dft", "energy_above_hull_meV_per_atom": 13, "magnetic_order": "none"}, "notes_on_the_results": {"notes": ["The free electrons' plasma energy is 2.19 eV (2.4 across c and 1.7 along c). The plasmon is given for light polarised across c, where the crystal conducts best. That polarisation's ε₁ first rises through zero at 0.36 eV, but with an ε₂ of 37 that is too damped to count as a plasmon. The lowest zero that is sharp, or has little loss, is the plasmon at 22.78 eV.", "Up to 8 eV, the mean ε₂ of the transitions between bands has a local peak of 38 at 2.1 eV. For light polarised across c, the ε₂ of the transitions between bands is already over 1 at 0.3 eV, the lowest energy that is looked at, so no onset is given. A clear window, in which it stays under 1 just above the plasmon, is looked for only where the plasmon lies under 5 eV.", "The absorption of a small sphere of it in water has no strong, clear peak between 0.5 and 5 eV, but rises to 58 μm² per μm³ by 5 eV. The sphere's plasmon needs ε₁ near −3.5 and a small ε₂.", "From 2.45 eV to 2.90 eV, ε₁ is negative for one polarisation and positive for another, and that is the widest of several such stretches. But to count as hyperbolic it has to be larger in size than ε₂ in both, and no such range is 0.05 eV wide. Within that stretch it comes nearest at 2.72 eV, where ε is −3.7 + 26i across c and 2.5 + 24i along c."]}, "run_times": {"this_property": ["r²SCAN single point with independent-particle optics (16 atoms, 256 k-points, 128-point k-mesh for the optics, 282 bands, k·p interpolation between the k-points): 7.2 min on 4 vCPUs (Intel Xeon)."]}}